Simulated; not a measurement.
{"formula": "Cu3Al", "space_group": "Pmmn", "property": "dilute substitutional solute", "of": {"solute": "Fe"}, "method": {"name": "r²SCAN supercell, relaxed in a fixed cell and corrected for its strain", "program": "dft", "known_error": "In pure non-magnetic metals, plain r²SCAN missed 22 measured heats of solution by 0.13 eV on average and up to 0.5, 32 changes of volume by 0.6 Å³ and up to 3.8, with transition metals' the worst, and 18 bindings with a vacancy by 0.07 eV and up to 0.2, and all three heats at saturation were 0.3 to 0.7 eV too high; no compound was checked."}, "notes": ["One atom of Fe took the place of one of Cu or Al in a supercell of 64 atoms that repeats every 9.8 Å, and the atoms were relaxed in the fixed cell. Each of three unlike sites was calculated.", "An element's sites are numbered in the order in which the structure lists them."], "values": {"replaces": "Cu", "site": ["Cu", "4e", 0.25, 0.0009, 0.6627], "heat_of_solution_from_its_element_eV": 0.55, "chemical_potential_of_the_replaced_atom_for_that_heat_from_its_element_eV": -0.07, "heat_of_solution_at_saturation_eV": 0.6, "change_of_volume_Å3_per_solute_atom": 1.1, "solute_moment_μB": 2.7}, "structure": {"origin_choice": 2, "cell": {"a": 4.189, "b": 5.119, "c": 4.492}, "sites": [["Cu", "2a", 0.25, 0.25, 0.1661], ["Cu", "4e", 0.25, 0.0009, 0.6627], ["Al", "2b", 0.25, 0.75, 0.1632]], "relaxed_in": "r²SCAN", "starting_structure": "a calculated one from the Materials Project"}, "ground_state": {"method": "r²SCAN", "program": "dft", "energy_above_hull_meV_per_atom": 0, "magnetic_order": "none"}, "notes_on_the_results": {"notes": ["Its heat of solution on Cu2 is 0.55 eV, counted from ferromagnetic bcc Fe (space group Im-3m). That is for the growth of the host that favours the solute most, with a chemical potential, counted from the element at 0 K, of −0.07 eV for Cu, in equilibrium with solid Cu₉Al₄ from the Materials Project. The heat would be 0.55 eV on Cu1 and 0.68 eV on Al, in the growth that favours each. So those differences needn't be site preferences. The Fe prefers the site of Cu2 to that of Al by 0.23 eV where the host is grown poorest in Cu, and the site of Cu2 to that of Al by 0.10 eV where it is poorest in Al. At saturation the heat on Cu2 is 0.60 eV, with chemical potentials, counted from the elements at 0 K, of −0.05 eV for Fe and −0.07 eV for Cu, in equilibrium with solid Fe₃Al from our own calculations. That heat depends on how stable solid Fe₃Al really is, for which only a predicted structure was used. The higher the heat at saturation, the less dissolves. r²SCAN puts the magnetic metal Fe too low in energy beside many of its compounds, so a heat that is counted from it may be some tenths of an eV too high, above all where the solute loses its moment.", "With the Fe on Cu2, relaxing moves the nearest atoms: 8 Cu by under 0.01 Å on average; 4 Al by 0.01 Å outwards on average. The Fe stays on the site, and as nearest neighbours has 8 Cu at 2.57 Å and 4 Al at 2.59 Å. By the cell's stress and the host's bulk modulus, each atom of Fe would swell the crystal by 1.1 Å³, or 9% of a mean atom's volume. The Fe has a moment of 2.74 μB. A real solute's may fluctuate or be screened, which this calculation can't show, and its size and heat depend on it. The cell has a net moment of 2.62 μB, along the solute's.", "On Cu1 the Fe would change the volume by +1.1 Å³, has a moment of 2.72 μB, and has 4 Al at 2.55 to 2.60 Å and 8 Cu at 2.56 to 2.62 Å. On Al it would change the volume by −1.3 Å³, has a moment of 3.11 μB, and has 12 Cu at 2.54 to 2.58 Å.", "No site between the atoms was calculated. Each cell was relaxed again after the Fe had been pushed 0.3 Å off its place, so that no symmetry could hold it. That gained no more than 0.02 eV. A lower form may still have been missed. Zero-point motion and the entropy of vibrations are left out."]}, "run_times": {"this_property": ["Choice of a supercell: 3 s on 16 vCPUs (AMD EPYC).", "r²SCAN single point (8 atoms, 1,728 k-points): 33 s on 4 vCPUs (Intel Xeon 6975P-C).", "r²SCAN single point, 7 runs: from 13 s (8 atoms, 1,728 k-points) to 9.6 min (64 atoms, 6×6×6 k-mesh, spin-polarised) on 16 vCPUs (AMD EPYC), summing to 26 min.", "r²SCAN single point (64 atoms, 6×6×6 k-mesh, spin-polarised): 7.9 min on 32 vCPUs (AMD EPYC).", "r²SCAN relaxation in a fixed cell, 12 runs (64 atoms, 3×3×3 k-mesh): from 62 s (4 steps) to 5.6 min (spin-polarised, 5 steps) on 16 vCPUs (AMD EPYC), summing to 34 min.", "Together these used 20 vCPU-hours.", "Its runs, timed or not, include those on the perfect crystal, but not any shared ones behind its elements' energies and its competing phases."]}}